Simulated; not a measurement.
{"formula": "Cu2O3", "space_group": "R-3c", "property": "electric field gradients and quadrupole couplings", "method": {"name": "r²SCAN", "program": "dft", "known_error": "In our tests on 74 crystals, none a known magnet or with a U, 83 quadrupole couplings lay typically 10% from the measured ones, but small ones can be far off, and in four salts with nearly degenerate d orbitals Fe's Mössbauer splittings were mostly 1.6 to 3 times too large."}, "notes": ["The gradients are for atoms at rest. Vzz is the tensor's principal value of largest size. A coupling is the size of eQVzz/h, for the isotope's tabulated quadrupole moment Q (Stone, IAEA, INDC(NDS)-0833, 2021).", "The gradients are those of the magnetic state, whose order, uneven filling of the orbitals or slight distortion can give a site a gradient or an asymmetry that the structure's symmetry forbids. Where it makes a site's atoms differ, the largest is given. An NQR line leaves out the hyperfine field of that order, which would split it.", "The remaining notes are on the crystal's structure and ground state.", "r²SCAN can choose the wrong magnetic order, or give one to a crystal that really has none."], "caution": "The crystal's structure or ground state is in some doubt; see the notes after the results.", "values": {"sites": {"Cu": {"Vzz_1e21_V_per_m2": -0.4, "asymmetry": 0.0, "Vzz_axis": "along c", "isotope": "63Cu", "quadrupole_coupling_size_MHz": 2.13, "highest_NQR_line_MHz": 1.06}, "O": {"Vzz_1e21_V_per_m2": -8.07, "asymmetry": 0.54, "isotope": "17O", "quadrupole_coupling_size_MHz": 5.0, "highest_NQR_line_MHz": 1.43}}}, "structure": {"cell": {"a": 4.915, "c": 13.437}, "sites": [["Cu", "12c", 0, 0, 0.1521], ["O", "18e", 0.3055, 0, 0.25]], "relaxed_in": "r²SCAN", "starting_structure": "a calculated one from the Alexandria database"}, "ground_state": {"method": "r²SCAN", "program": "dft", "energy_above_hull_meV_per_atom": 66, "magnetic_order": "antiferromagnetic"}, "notes_on_the_results": {"notes": ["By Löwdin's projections, Cu's d orbitals hold 9.04 electrons, and dxy + dx²−y² − (dxz + dyz)/2 − dz² is −0.01, with z along the axis of Vzz. These counts move charge from anions to cations, so they compare only between sites with like neighbours, and to about 0.03 electron. A positive imbalance makes Vzz more positive, but uneven p orbitals, which aren't counted, often outweigh it.", "The remaining notes are on the crystal's structure and ground state.", "Without a U, the gap in r²SCAN of a compound with moments on an open d shell can be several times too narrow."]}, "run_times": {"this_property": ["r²SCAN single point with electric field gradients (10 atoms, 432 k-points, spin-polarised): 30 s on 4 vCPUs (AMD EPYC).", "r²SCAN single point (10 atoms, 432 k-points, spin-polarised): 37 s on 4 vCPUs (AMD EPYC).", "Together these used 4.5 vCPU-minutes."]}}